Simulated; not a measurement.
{"formula": "CoAsS", "space_group": "Pca2_1", "property": "surface energy and band edges", "of": {"face": "(0 0 1)", "terminations": ["S, with Co at 0.66 Å beneath it as cut", "As, with Co at 0.66 Å beneath it as cut"]}, "method": {"name": "r²SCAN on a slab, with HSE06 for the band edges that are marked so", "program": "dft", "known_error": "In our tests on ten faces, ionisation energies were on average 0.4 eV off in HSE06 and 0.8 in r²SCAN, and up to 1.1 and 1.7 too low (MgO), and seven faces' affinities 0.3 and 0.4 eV off on average, and up to 0.9 and 1.2; the surface energy is untested."}, "notes": ["The slab has no spin, so any moment that Co would take up at the face is left out.", "The band edges given are the crystal's own.", "The surface stress is rough: in our test on one face of a metal, it went from 0.8 to 1.9 N/m with the mesh and the thickness.", "The cut breaks 6.5 Co–As (2.35 Å) and 6.5 Co–S (2.29 Å) bonds per nm², for the two new faces together.", "The slab's two sides differ, so its energy and stress are their means, and any pair of numbers is in the order of the terminations.", "The slab is bare and stoichiometric. A learned potential (PET-OMat) chose its cut and starting positions, from which r²SCAN relaxed it, with its middle held. A reconstruction may have been missed.", "The remaining notes are on the crystal's structure and ground state.", "A real form can lie above another if it is made at high pressure or temperature. DFT can also misrank two forms, as r²SCAN puts rutile above anatase, and hcp Co above bcc.", "The gap in r²SCAN is typically 20 to 30% too narrow, by our tests."], "caution": "Some of these results are doubtful; see the notes after them.", "values": {"mean_surface_energy_J_per_m2": 1.22, "ionisation_energy_eV": [5.66, 5.65], "electron_affinity_eV": [4.55, 4.54], "ionisation_energy_hse06_eV": [5.59, 6.39], "electron_affinity_hse06_eV": [3.82, 4.62], "work_function_eV": [5.06, 5.04], "mean_tensile_surface_stress_averaged_over_directions_N_per_m": 0.0, "outer_atoms_move_out_from_slab_middle_A": [{"S": -0.04}, {"As": -0.07}]}, "structure": {"cell": {"a": 5.561, "b": 5.567, "c": 5.556}, "sites": [["Co", "4a", 0.0051, 0.2408, 0], ["As", "4a", 0.1198, 0.6305, 0.1178], ["S", "4a", 0.1175, 0.1307, 0.3808]], "relaxed_in": "r²SCAN", "starting_structure": "a measured one from the Crystallography Open Database", "slab": {"atoms": 36, "thickness_A": 16.7, "surface_cell": {"a": 5.56, "b": 5.57, "gamma": 90.0}}}, "ground_state": {"method": "r²SCAN", "program": "dft", "energy_above_hull_meV_per_atom": 6, "magnetic_order": "none"}, "notes_on_the_results": {"notes": ["The slab has no gap, because its faces have states of their own or charge passes between them. Moments or a larger reconstruction could open a gap and lower the energy.", "The band edges in HSE06 rest on its gap for the crystal, of 1.77 eV. If this gap lies between the filled and the empty d levels of Co, HSE06 may overstate it, since in pyrite it sets such levels over 1 eV farther apart than GW does (Zhang and Jiang, 2021, Front. Chem. 9, 747972).", "HSE06 was run on a mesh that is coarse for a slab with no gap, so its band edges are less sure.", "HSE06 changes the step in potential across the face by 0.4 eV, far more than usual, so its band edges are less sure.", "The remaining notes are on the crystal's structure and ground state.", "The crystal lies 6 meV per atom above another structure of this formula, one from the Materials Project in space group Pmn2_1."]}, "run_times": {"this_property": ["The learned potential PET-OMat, first guess at the structure, which DFT may not use (12 atoms): 8 s on 4 vCPUs (AMD EPYC).", "The learned potential PET-OMat, screening and relaxations of candidate slabs, 3 runs (at most 128 atoms): from 39 s (1 face) to 4.3 min (12 faces) on 16 vCPUs, summing to 5.8 min.", "r²SCAN relaxation in a fixed cell (24 atoms, 9 k-points, cell with vacuum, 4 steps): 30 s on 4 vCPUs (AMD EPYC).", "r²SCAN relaxation in a fixed cell, 6 runs (cell with vacuum): from 13 s (24 atoms, 9 k-points, 5 steps) to 61 s (36 atoms, 49 k-points, 4 steps) on 16 vCPUs (AMD EPYC), summing to 2.9 min.", "r²SCAN single point, 7 runs: from 13 s (12 atoms, 80 k-points) to 38 s (24 atoms, 16 k-points, cell with vacuum) on 4 vCPUs (AMD EPYC), summing to 2.8 min.", "r²SCAN single point, 8 runs: from 20 s (36 atoms, 16 k-points, cell with vacuum) to 87 s (36 atoms, 100 k-points, cell with vacuum) on 16 vCPUs (AMD EPYC), summing to 5.7 min.", "r²SCAN single point with band energies, 2 runs (36 atoms, 36 k-points, cell with vacuum): 61 s (bands at 28 k-points) and 71 s (bands at 38 k-points) on 16 vCPUs (AMD EPYC).", "r²SCAN single point with band energies, 2 runs (12 atoms, bands at 1 k-point): 10 s (36 k-points) and 13 s (5×5×5 k-mesh) on 4 vCPUs (AMD EPYC).", "HSE06 single point with band energies (12 atoms, 5×5×5 k-mesh, bands at 8 k-points): 59 s on 16 vCPUs (AMD EPYC).", "HSE06 single point, 3 runs (24 atoms, cell with vacuum): from 41 s (9 k-points) to 79 s (16 k-points) on 16 vCPUs (AMD EPYC), summing to 2.7 min.", "Together these used 5.7 vCPU-hours.", "These runs were for 3 cuts of its faces together."]}}